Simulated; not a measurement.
{"material": "amorphous SiO₂/largely crystalline HfO₂ with an oxide layer of 75% Sn and 25% Ti", "family": "dipole layers between amorphous silica and largely crystalline hafnia", "design": {"dopant": "Ti", "codopant": "Sn", "share": 75}, "added_cations_1e14_per_cm2": {"Sn": 5.44, "Ti": 1.81}, "method": "Learned potentials made this structure. NEP89 quenched the two films, and PET-MAD relaxed them, and then, with every mass set to 25 u, melted the middle of the stack at 5000 K, held it at 3200 K for 4.5 ps, cooled it to 1400 K in 9 ps and then to 100 K, and relaxed it. r²SCAN at 500 eV (PAW, Γ point, dipole correction) then relaxed it for up to 12 steps, towards 0.12 eV/Å. Atoms tagged 0 stayed where the potentials put them, and those tagged 2 moved as one body. The undoped stacks' and crystalline oxides' values were calculated beforehand in the DFT code, with the same PAW files. A threshold shift is the vacuum step of a blank, which is the same stack with a layer of HfO₂, less this stack's.", "check_against_measurements": "This method missed its check: for six elements, differences between mean shifts were 0.32 V off, where 0.25 was allowed and predicting no change gives 0.44. That supports a large change's direction, and not its size. The other quantities are unchecked. No measured shift was compared for Sn. Measured with Ti alone, in other stacks: about +0.25 V for 1 nm of its oxide (Maeng et al., Applied Physics Letters 96, 082905, 2010).", "limits": "There is no silicon channel, gate metal or fixed charge, and the layer was put at the interface by hand. The potentials have no explicit long-range electrostatics. PET-MAD's energies favour large dipoles more than r²SCAN's do, so it probably exaggerates differences between layers. The slab's free faces can set its gap. The melt's height is fixed by an assumed volume for each oxide, which the added thickness mostly repeats.", "note": "This is one small glass. Its step scatters from glass to glass by 0.6 to 1.2 V, depending on the layer, so only the mean of many is a prediction. A state's shares are as the DFT code divides it among the atoms, and another division would give other shares.", "zero_of_the_shifts": "The blank only adds HfO₂ to HfO₂, which should shift nothing, yet its vacuum step lies 0.26 ± 0.05 V from that of the stack with no layer, for an unknown cause. So the zero of these shifts is unsure by about that much, and those from the blank were mostly more negative than the measured ones. This layer's mean shift is negative from the blank and positive from the stack with no layer, so the calculation doesn't show which way it moves a threshold.", "threshold_shift_of_all_cells_V": {"mean": -0.177, "standard_error": 0.064, "cells": 120, "mean_from_the_stack_with_no_layer": 0.059}, "r2SCAN": {"vacuum_step_hafnia_less_silica_eV": -1.487, "slab_gap_eV": 0.999, "highest_filled_state_shares": {"Si": 0.06, "O": 0.92, "Hf": 0.0, "Sn": 0.03, "Ti": 0.0}, "lowest_empty_state_shares": {"Si": 0.04, "O": 0.58, "Hf": 0.01, "Sn": 0.35, "Ti": 0.02}, "threshold_shift_V": -0.596, "largest_force_left_eV_per_angstrom": 1.268, "dopants": {"Sn": {"effective_coordination_number": 5.32, "oxygen_bond_angstrom": 2.058, "share_of_its_oxygens_on_Si": 0.34, "share_of_its_oxygens_on_Hf": 0.55}, "Ti": {"effective_coordination_number": 4.04, "oxygen_bond_angstrom": 1.893, "share_of_its_oxygens_on_Si": 0.27, "share_of_its_oxygens_on_Hf": 0.55}}, "Si_O_Si_bridges": 40, "oxygens_on_one_Si": 15, "O_O_bonds": 0}, "structure_from_the_learned_potentials": {"cell_angstrom": [10.5, 10.5, 29.0], "elements": "Si Si Si O O Si O Si O O O O O Si O Si O Si O O O Si O O Si O O O O O Si Si Si O Si Si O Si O O O O Si O Si O O O O O Si Si O O O Si Si O O O Si O O Si O O O O O O O O Hf O O O Hf O O O O O O O O O O O Hf Hf O O O O Hf O Hf Hf Hf Hf Hf O O O O Hf O Hf O Hf Hf O O O O Hf O O Hf O Hf Hf Hf O O Hf Hf O Hf Hf O O O O Hf O O O O O O O O O Sn O Sn O O Sn O O O Ti O O O O O O Ti O Sn O O Sn Sn O", "tags": "100000100111101010100010000011111100110000011010001111111110111101101000122212212212222111111221112121211212122211211122211221112212212111221221111111111111111111111111", "positions_angstrom": [[4.706, 6.099, 11.796], [4.351, 6.326, 8.752], [2.448, 8.462, 7.903], [2.838, 4.144, 6.063], [7.627, 9.33, 5.205], [5.653, 1.527, 7.653], [4.812, 1.016, 8.966], [7.677, 0.293, 5.9], [6.146, 0.677, 6.333], [0.036, 10.211, 18.132], [8.887, 6.116, 12.311], [4.083, 6.147, 10.318], [1.855, 1.092, 9.248], [7.079, 5.138, 6.006], [10.331, 8.367, 12.629], [1.261, 4.443, 6.313], [2.565, 4.086, 10.187], [0.442, 7.311, 6.254], [6.938, 10.15, 14.126], [1.574, 8.473, 6.52], [0.241, 3.421, 5.512], [9.214, 2.897, 5.828], [7.32, 4.217, 11.338], [8.537, 1.519, 5.169], [8.112, 7.9, 5.836], [5.745, 7.101, 8.594], [7.882, 7.853, 7.456], [10.353, 6.924, 7.705], [0.331, 2.99, 10.171], [4.24, 9.531, 13.305], [0.201, 7.262, 9.286], [9.853, 9.316, 11.391], [7.632, 5.817, 11.339], [0.444, 5.811, 10.0], [7.291, 6.694, 8.446], [4.309, 4.074, 6.742], [8.384, 9.889, 11.841], [9.609, 7.101, 13.423], [3.362, 9.729, 8.251], [4.557, 2.524, 7.054], [8.149, 4.062, 5.444], [8.451, 0.153, 7.318], [8.473, 1.536, 8.186], [9.734, 8.311, 10.106], [3.352, 0.394, 9.391], [7.405, 5.312, 7.597], [1.514, 8.227, 9.206], [3.285, 7.091, 7.818], [7.002, 2.208, 8.256], [9.685, 7.836, 5.401], [8.075, 0.277, 13.179], [0.406, 1.348, 10.0], [8.004, 6.358, 9.841], [1.311, 2.57, 14.942], [9.491, 0.404, 14.035], [3.966, 8.012, 13.84], [3.977, 0.408, 12.452], [9.373, 1.106, 9.45], [0.34, 0.143, 11.156], [4.376, 4.826, 8.176], [2.425, 1.333, 14.86], [3.978, 5.038, 15.678], [2.861, 1.248, 13.286], [1.13, 4.347, 9.57], [0.984, 4.418, 7.933], [3.477, 10.477, 10.954], [3.659, 7.052, 12.573], [9.368, 2.627, 7.426], [6.342, 3.571, 14.463], [7.318, 6.586, 5.271], [1.026, 5.926, 5.675], [5.529, 4.662, 5.816], [1.463, 10.056, 19.627], [3.837, 6.621, 22.008], [6.324, 1.375, 23.767], [3.837, 10.121, 22.01], [6.18, 3.079, 19.524], [6.366, 6.622, 21.811], [1.119, 6.617, 21.832], [2.383, 4.874, 19.472], [6.323, 4.873, 23.765], [3.525, 1.368, 23.828], [5.127, 1.446, 20.263], [8.764, 8.369, 23.831], [1.079, 4.868, 23.788], [6.324, 8.378, 23.761], [9.093, 3.114, 22.016], [2.548, 6.962, 17.612], [6.369, 10.365, 19.709], [3.339, 4.814, 17.605], [2.839, 7.889, 14.962], [10.461, 4.949, 20.267], [5.454, 8.391, 19.907], [6.366, 10.128, 21.807], [2.376, 6.618, 23.411], [5.174, 4.774, 20.278], [1.455, 6.713, 19.692], [9.386, 8.416, 18.172], [10.211, 1.366, 22.311], [9.109, 1.298, 18.576], [7.617, 10.12, 23.395], [5.146, 0.032, 18.166], [1.12, 10.12, 21.83], [6.68, 5.467, 16.03], [10.167, 3.228, 18.441], [2.375, 3.117, 23.411], [2.625, 8.335, 19.885], [10.208, 4.866, 22.313], [8.174, 9.872, 19.032], [7.617, 6.619, 23.398], [2.376, 10.119, 23.412], [9.093, 10.117, 22.014], [0.005, 8.409, 20.096], [10.45, 1.35, 20.165], [6.368, 3.118, 21.808], [1.293, 3.081, 19.663], [2.476, 1.384, 19.67], [4.626, 3.172, 18.128], [7.616, 3.116, 23.397], [3.524, 8.368, 23.827], [4.955, 4.871, 22.292], [10.259, 10.265, 15.829], [6.236, 6.398, 19.626], [1.121, 3.113, 21.829], [3.839, 3.12, 22.012], [6.959, 8.584, 15.332], [4.128, 8.407, 18.075], [3.677, 1.512, 15.849], [4.954, 8.372, 22.289], [4.956, 1.371, 22.291], [8.393, 9.362, 16.525], [1.08, 8.37, 23.788], [8.763, 4.866, 23.829], [5.509, 8.441, 16.709], [10.209, 8.369, 22.313], [7.585, 1.612, 19.872], [2.708, 9.962, 17.947], [4.802, 6.295, 18.282], [1.08, 1.37, 23.788], [8.766, 1.365, 23.83], [9.384, 3.382, 14.884], [9.094, 6.618, 22.019], [3.523, 4.87, 23.826], [7.505, 4.67, 19.552], [9.195, 5.176, 18.7], [9.286, 4.769, 16.762], [7.717, 3.723, 15.976], [1.587, 0.006, 15.229], [5.241, 1.398, 12.227], [3.609, 1.357, 17.846], [4.881, 4.726, 12.721], [7.987, 6.988, 18.687], [0.041, 6.625, 18.269], [0.3, 3.4, 16.417], [5.397, 7.31, 14.359], [0.132, 8.318, 16.397], [9.876, 1.576, 16.638], [2.069, 2.912, 17.668], [0.267, 6.338, 14.246], [7.444, 2.618, 17.618], [5.409, 5.366, 14.768], [8.393, 7.604, 14.358], [10.217, 2.52, 13.24], [1.449, 4.938, 16.472], [6.26, 6.624, 11.722], [1.365, 6.876, 15.845], [6.254, 3.043, 12.535], [7.884, 1.847, 12.769]]}, "structure_after_r2SCAN": {"cell_angstrom": [10.5, 10.5, 29.0], "elements": "Si Si Si O O Si O Si O O O O O Si O Si O Si O O O Si O O Si O O O O O Si Si Si O Si Si O Si O O O O Si O Si O O O O O Si Si O O O Si Si O O O Si O O Si O O O O O O O O Hf O O O Hf O O O O O O O O O O O Hf Hf O O O O Hf O Hf Hf Hf Hf Hf O O O O Hf O Hf O Hf Hf O O O O Hf O O Hf O Hf Hf Hf O O Hf Hf O Hf Hf O O O O Hf O O O O O O O O O Sn O Sn O O Sn O O O Ti O O O O O O Ti O Sn O O Sn Sn O", "tags": "100000100111101010100010000011111100110000011010001111111110111101101000122212212212222111111221112121211212122211211122211221112212212111221221111111111111111111111111", "positions_angstrom": [[4.643, 6.462, 11.736], [4.351, 6.326, 8.752], [2.448, 8.462, 7.903], [2.838, 4.144, 6.063], [7.627, 9.33, 5.205], [5.653, 1.527, 7.653], [4.817, 1.017, 8.948], [7.677, 0.293, 5.9], [6.146, 0.677, 6.333], [-0.161, 11.071, 17.653], [8.766, 6.468, 12.295], [3.986, 6.251, 10.296], [1.85, 1.222, 9.197], [7.079, 5.138, 6.006], [10.164, 8.684, 12.694], [1.261, 4.443, 6.313], [2.577, 3.986, 10.088], [0.442, 7.311, 6.254], [6.939, 10.696, 13.669], [1.574, 8.473, 6.52], [0.241, 3.421, 5.512], [9.214, 2.897, 5.828], [7.169, 4.585, 11.238], [8.537, 1.519, 5.169], [8.112, 7.9, 5.836], [5.745, 7.101, 8.594], [7.882, 7.853, 7.456], [10.353, 6.924, 7.705], [0.39, 3.009, 10.752], [4.246, 9.945, 13.301], [0.208, 7.284, 9.275], [9.852, 9.442, 11.305], [7.544, 6.155, 11.307], [0.451, 5.832, 10.017], [7.291, 6.694, 8.446], [4.309, 4.074, 6.742], [8.377, 10.136, 11.502], [9.41, 7.431, 13.453], [3.362, 9.729, 8.251], [4.557, 2.524, 7.054], [8.149, 4.062, 5.444], [8.451, 0.153, 7.318], [8.473, 1.536, 8.186], [9.783, 8.359, 10.105], [3.336, 0.449, 9.327], [7.405, 5.312, 7.597], [1.529, 8.226, 9.208], [3.285, 7.091, 7.818], [7.002, 2.208, 8.256], [9.685, 7.836, 5.401], [8.066, 0.71, 12.674], [0.467, 1.404, 10.064], [8.065, 6.525, 9.817], [1.068, 3.145, 14.226], [9.491, 1.052, 13.52], [3.889, 8.399, 13.739], [3.951, 0.707, 12.292], [9.468, 1.238, 9.432], [0.424, 0.188, 11.148], [4.376, 4.826, 8.176], [2.258, 1.953, 14.414], [3.939, 5.584, 15.512], [2.78, 1.644, 12.914], [1.192, 4.42, 9.575], [0.984, 4.418, 7.933], [3.459, 10.557, 10.892], [3.605, 7.495, 12.42], [9.368, 2.627, 7.426], [6.22, 3.753, 14.304], [7.318, 6.586, 5.271], [1.026, 5.926, 5.675], [5.529, 4.662, 5.816], [1.292, 10.828, 19.233], [3.684, 7.406, 21.597], [6.171, 2.159, 23.356], [3.684, 10.905, 21.598], [6.072, 3.814, 19.149], [6.213, 7.406, 21.399], [0.966, 7.402, 21.42], [2.215, 5.521, 19.034], [6.17, 5.657, 23.353], [3.371, 2.152, 23.416], [5.007, 2.22, 19.852], [8.61, 9.154, 23.419], [0.925, 5.652, 23.376], [6.171, 9.162, 23.349], [8.94, 3.899, 21.604], [2.451, 7.682, 17.413], [6.236, 11.133, 19.343], [3.545, 5.744, 17.452], [2.702, 8.326, 14.792], [10.293, 5.805, 19.826], [5.346, 9.171, 19.531], [6.212, 10.913, 21.395], [2.222, 7.403, 22.999], [5.026, 5.579, 19.783], [1.288, 7.439, 19.287], [9.233, 9.165, 17.742], [10.058, 2.15, 21.899], [8.892, 2.071, 18.217], [7.463, 10.904, 22.984], [4.944, 0.764, 17.818], [0.967, 10.904, 21.418], [6.688, 5.68, 15.828], [9.972, 3.947, 18.134], [2.222, 3.901, 22.999], [2.443, 9.109, 19.548], [10.055, 5.65, 21.902], [7.992, 10.616, 18.569], [7.463, 7.403, 22.986], [2.222, 10.903, 23.0], [8.94, 10.902, 21.602], [-0.157, 9.149, 19.592], [10.325, 2.061, 19.776], [6.215, 3.902, 21.396], [1.135, 3.758, 19.317], [2.378, 2.132, 19.32], [4.371, 3.865, 17.794], [7.463, 3.9, 22.985], [3.37, 9.153, 23.416], [4.802, 5.655, 21.88], [10.087, 11.017, 15.496], [6.223, 7.185, 19.289], [0.968, 3.897, 21.417], [3.686, 3.904, 21.6], [6.781, 9.225, 14.972], [4.016, 9.252, 17.746], [3.45, 2.308, 15.432], [4.801, 9.157, 21.878], [4.803, 2.155, 21.879], [8.238, 10.072, 16.078], [0.926, 9.154, 23.376], [8.609, 5.65, 23.417], [5.308, 9.298, 16.281], [10.056, 9.153, 21.901], [7.485, 2.331, 19.624], [2.513, 10.699, 17.556], [4.861, 7.227, 17.836], [0.927, 2.155, 23.376], [8.613, 2.15, 23.418], [9.035, 4.167, 13.931], [8.94, 7.402, 21.607], [3.369, 5.654, 23.414], [7.408, 5.428, 19.157], [9.069, 5.848, 18.18], [9.282, 5.244, 16.255], [7.812, 3.963, 15.568], [1.426, 0.689, 14.942], [5.192, 1.715, 11.992], [3.424, 2.061, 17.429], [4.829, 5.107, 12.669], [7.893, 7.698, 18.219], [-0.072, 7.306, 17.709], [0.366, 4.048, 16.121], [5.32, 7.679, 14.242], [0.014, 9.088, 16.024], [9.348, 2.435, 16.073], [1.505, 3.088, 17.208], [0.088, 6.72, 14.282], [7.255, 3.244, 17.379], [5.409, 5.72, 14.613], [8.157, 7.943, 14.325], [9.975, 2.97, 12.761], [1.513, 5.486, 16.308], [6.187, 7.019, 11.612], [1.176, 7.471, 15.758], [6.119, 3.383, 12.368], [7.885, 2.241, 12.11]]}, "run_times": ["melt and quench of 2 cells with the learned potential PET-MAD, 64 runs (168 atoms): 2,033 to 5,583 s each on 4 vCPUs (AMD EPYC, Intel Xeon).", "r²SCAN relaxation, 127 runs (168 atoms): 109 to 1,089 s each on 16 vCPUs (AMD EPYC, Intel Xeon).", "HSE06 single point, 3 runs (168 atoms): 490 to 1,494 s each on 16 vCPUs (AMD EPYC, Intel Xeon)."]}